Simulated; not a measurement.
{"conductor": "Zr (hcp)", "boundary": "(30-32)[1-210] symmetric tilt boundary", "disorientation_deg": 40, "series": ["The resistance of grain boundaries in Zr (hcp): symmetric tilt about [1-210]", "The resistance of grain boundaries in Zr (hcp): twins by 180° about the boundary's normal", "The resistance of the (30-32)[1-210] symmetric tilt boundary in hcp conductors"], "method": "Landauer transmission at zero bias between two semi-infinite perfect crystals, from plane-wave PAW DFT in our DFT code, in r²SCAN, PBEsol and LAK (the meta-GGA of Lebeda, Aschebrock and Kümmel), all on one structure. The junction's potential comes from a slab of 126 atoms, with about 15 Å or more of each crystal, k-points that span 38 Å or more, a Gaussian smearing of 0.1 eV and no search for lower electronic states. Each crystal's potential comes from a bulk run of its own. The plane waves fade out smoothly around 300 eV in r²SCAN, 300 eV in PBEsol and 570 eV in LAK. The conductance per area, G, is averaged over the electrons' energies at 300 K, with the atoms at rest, and is summed over 621 inequivalent k-points in r²SCAN, which the program refined. With G₁ and G₂ the perfect crystals' ballistic conductances, the specific resistance is 1/G − (1/G₁ + 1/G₂)/2, a formula that takes the arriving electrons' directions to be randomised. 1 fΩ m² is 10⁻¹⁵ Ω m². In r²SCAN, PBEsol and LAK we left out the program's second self-consistent run, at 300 K and on refined k-points.", "structure_found_by": "The clean boundary is flat, ordered and at 0 K. 1,268 trials on interatomic potentials, ranked by the learned potential PET-MAD, proposed its forms. r²SCAN relaxed the best in a periodic bicrystal, whose boundaries are about 13 Å apart, and this is the lowest that ended soundly, or the simplest that ties with it. It was then set between two perfect crystals at r²SCAN's lattice, which were held at the offset of that bicrystal's grains, and r²SCAN relaxed the 26 Å between them again, in a slab with about 7 Å or more of each.", "tests": "On 15 ordered grain boundaries in 11 conductors, 25 Å of each crystal in the slab changed the resistance by at most 0.5%. Relaxing a region about 10 Å thicker around each of those boundaries changed its resistance by at most 2%. As a second code, SIESTA with TBtrans repeated 200 of our smaller ordered boundaries in PBEsol, on the same structures and by the same formula. Of those, 95 had a guest, and 183 were drawn at random. It gave no result on 2 more. Our DFT code's whole resistance differed from SIESTA's by a median 1.3%, and by at most 20%.", "lab_check": "This method missed its lab check. As a share of what measured polycrystals show for each boundary crossed, which is itself uncertain by up to twofold, the median resistance of clean coincidence boundaries was about 90% in Al, 20% in Cu and 20% in Ni. Against less certain measurements it was about 50% in Au and 80% in Mo. Aluminium's coherent twin resisted 9 times as much as in its one measurement, in each of two programs. Earlier studies by this method missed too, as real boundaries in bulk metals resisted more than the calculated ones.", "doubts": ["Some of these results are doubtful; see the notes after them."], "results": {"r²SCAN": {"specific_resistance_fOhm_m2": 2.21, "conductance_per_fOhm_m2": 0.2369, "perfect_crystal's_ballistic_conductance_per_fOhm_m2": 0.496, "percent_of_channels_reflected": 52.3, "program's_estimate_of_the_k_sum's_error_in_the_conductance_percent": 0.7}, "PBEsol": {"specific_resistance_fOhm_m2": 2.19, "conductance_per_fOhm_m2": 0.2447, "perfect_crystal's_ballistic_conductance_per_fOhm_m2": 0.529, "percent_of_channels_reflected": 53.7, "program's_estimate_of_the_k_sum's_error_in_the_conductance_percent": 0.8}, "LAK": {"specific_resistance_fOhm_m2": 2.21, "conductance_per_fOhm_m2": 0.2332, "perfect_crystal's_ballistic_conductance_per_fOhm_m2": 0.481, "percent_of_channels_reflected": 51.5, "program's_estimate_of_the_k_sum's_error_in_the_conductance_percent": 0.6}}, "range_across_methods_as_percent_of_their_mean": 0.6, "resistivity_that_one_such_boundary_across_a_line_every_10_nm_would_add_uOhm_cm": {"r²SCAN": 22.1, "PBEsol": 21.9, "LAK": 22.1}, "copper_calculated_likewise": {"boundary": "Σ5 (210)[001] symmetric tilt boundary", "specific_resistance_fOhm_m2": {"r²SCAN": 0.142, "PBEsol": 0.14, "LAK": 0.146}, "this_boundary's_over_that": {"r²SCAN": 16, "PBEsol": 16, "LAK": 15}}, "the_boundary": {"about": "In r²SCAN, for the clean boundary in the periodic bicrystal. A bond joins atoms within 3.9 Å. An atom is disturbed if its neighbours lie, as a root mean square, over a tenth of the shortest bond from their places in either grain. The grains are distorted even in their middles, so the bicrystal's two boundaries interact. ", "lattice_constants_A": [3.245, 3.245, 5.154], "energy_J_m2": 0.545, "excess_volume_A3_per_A2": -0.01, "repeat's_area_A2": 53.4, "the_boundary's_plane_is": "no mirror or glide plane", "disturbed_atoms_per_nm2": 22.5, "net_bonds_missing_per_nm2": 0.0, "shortest_distances_A": {"bicrystal": {"Zr–Zr": 2.86}, "bulk": {"Zr–Zr": 3.19}}}, "its_electrons": {"method": "r²SCAN", "percent_reflected_at_0.15_eV_below_the_Fermi_level_at_it_and_0.15_eV_above": [51, 52, 52]}, "structure": {"repeat_in_the_plane_A": [[3.2451, 0.0, 0.0], [0.0, 16.4519, 0.0]], "lower_crystal": {"fills_the_heights_below_A": 0.44, "vectors_A": [[-3.2451, 0.0, 0.0], [0.0, -16.4519, 0.0], [1.6225, 5.804, 0.8804]], "atoms_A": [["Zr", 0.574, 15.079, 7.043], ["Zr", 2.197, 17.821, 7.043]]}, "atoms_between_A": [["Zr", 2.199, 7.337, 0.872], ["Zr", 0.576, 10.079, 0.849], ["Zr", 0.579, 13.153, 1.755], ["Zr", 2.198, 15.898, 1.756], ["Zr", 2.19, 2.512, 2.643], ["Zr", 0.57, 5.25, 2.663], ["Zr", 0.586, 8.291, 3.509], ["Zr", 2.208, 11.028, 3.477], ["Zr", 2.2, 14.116, 4.394], ["Zr", 0.568, 0.418, 4.406], ["Zr", 0.556, 3.481, 5.292], ["Zr", 2.192, 6.219, 5.338], ["Zr", 2.23, 9.231, 6.146], ["Zr", 0.595, 11.966, 6.074], ["Zr", 0.575, 15.082, 7.021], ["Zr", 2.181, 1.384, 7.039], ["Zr", 0.58, 7.18, 8.041], ["Zr", 2.168, 4.454, 7.945], ["Zr", 2.234, 12.893, 8.63], ["Zr", 0.649, 10.136, 8.785], ["Zr", 2.17, 16.055, 9.635], ["Zr", 0.529, 2.374, 9.682], ["Zr", 0.431, 5.483, 10.626], ["Zr", 2.177, 8.111, 10.863], ["Zr", 0.659, 13.827, 11.074], ["Zr", 2.412, 11.013, 11.348], ["Zr", 0.146, 0.892, 12.273], ["Zr", 1.7, 3.533, 12.312], ["Zr", 2.468, 14.951, 13.599], ["Zr", 0.874, 12.308, 13.619], ["Zr", 2.525, 6.319, 13.668], ["Zr", 0.846, 9.142, 13.674], ["Zr", 2.893, 3.377, 14.98], ["Zr", 1.188, 0.668, 15.081], ["Zr", 2.56, 11.067, 15.94], ["Zr", 0.976, 13.882, 16.167], ["Zr", 2.627, 8.151, 16.442], ["Zr", 1.08, 5.489, 16.576], ["Zr", 1.108, 2.391, 17.602], ["Zr", 2.691, 16.06, 17.684], ["Zr", 0.995, 10.18, 18.503], ["Zr", 2.635, 12.932, 18.64], ["Zr", 2.687, 4.48, 19.29], ["Zr", 1.035, 7.194, 19.218], ["Zr", 2.699, 1.416, 20.249], ["Zr", 1.055, 15.105, 20.292], ["Zr", 1.027, 11.984, 21.193], ["Zr", 2.646, 9.241, 21.122], ["Zr", 2.673, 6.233, 21.929], ["Zr", 1.062, 3.508, 21.975], ["Zr", 1.059, 0.433, 22.891], ["Zr", 2.669, 14.123, 22.906], ["Zr", 2.662, 11.038, 23.791], ["Zr", 1.039, 8.303, 23.763], ["Zr", 1.051, 5.263, 24.622], ["Zr", 2.676, 2.527, 24.637], ["Zr", 2.672, 15.906, 25.539], ["Zr", 1.046, 13.157, 25.534]], "upper_crystal": {"fills_the_heights_above_A": 25.962, "vectors_A": [[3.2451, 0.0, 0.0], [0.0, 16.4519, 0.0], [-1.6225, -5.804, 0.8804]], "atoms_A": [["Zr", 2.671, 1.373, 20.239], ["Zr", 1.049, -1.369, 20.239]]}}, "notes_on_the_results": {"doubts": ["Few or none of the search's random starts led straight to this form, so a lower one may well exist.", "The bicrystal in which it was searched was distorted even in its grains' middles, so thicker grains may have another form."]}, "run_times": ["r²SCAN relaxation between two leads, in our DFT code (90 atoms): 30 s on one H100.", "r²SCAN transmission in our DFT code (126 atoms): 143 s on one H100.", "PBEsol transmission in our DFT code (126 atoms): 138 s on one H100.", "LAK transmission in our DFT code (126 atoms): 213 s on one H100."]}